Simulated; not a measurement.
{"formula": "Pd3CuAl4", "space_group": "P4/mmm", "property": "orbital make-up of the electronic states", "method": {"name": "r²SCAN, with Löwdin's projections of the states", "program": "our DFT code", "known_error": "In our tests on 61 crystals, our DFT code and VASP agreed within 0.05 eV on a centre and 1 point on a share nine times in ten, but another choice of orbitals often changes a share by 10 to 60% of itself, and typically moves a centre by 0.1 eV, or by 0.3 for an early metal's d and 0.7 for a metal's p."}, "notes": ["Our DFT code projects the states on free atoms' orbitals, made orthogonal by Löwdin's method, and our own script averages over energy, so counts and shares are approximate.", "A shell's centre is the mean energy of the middle 80% of its filled states, over all its element's atoms, and its marks are the means around their 10% and 90% points. Its count includes its share of the bonds, so a formally empty shell has one too.", "Energies are from the Fermi level, and states are counted down to −12 eV, or −17 for Al 3p. A shell may have gaps between its marks, so its centre is a mean and needn't be a level. Weight in a distant band can pull a mark far out, and the centre too.", "Densities of states are of both spins, and are converged to about 5%, except beside narrow peaks and in dips. Those at the Fermi level are averaged over about 0.1 eV, so beside a steep edge they take in its tail.", "The rest of the states lies in shells that aren't named, such as most elements' outer s, or in no orbital, as between the atoms. Most metals' empty p shells aren't projected on, so their neighbours' counts and shares take in part of that weight."], "caution": "The crystal's structure or ground state is in some doubt; see the notes after the results.", "structure": {"cell": {"a": 3.034, "c": 12.077}, "sites": [["Pd", "1a", 0, 0, 0], ["Pd", "2g", 0, 0, 0.2568], ["Cu", "1b", 0, 0, 0.5], ["Al", "2h", 0.5, 0.5, 0.1269], ["Al", "2h", 0.5, 0.5, 0.38]], "relaxed_in": "r²SCAN", "starting_structure": "a calculated one from the Alexandria database"}, "values": {"filled_shells": {"Pd 4d": {"electrons_per_atom": 9.4, "centre_eV": -4.23, "lower_mark_eV": -6.2, "upper_mark_eV": -2.4}, "Cu 3d": {"electrons_per_atom": 9.7, "centre_eV": -4.18, "lower_mark_eV": -5.3, "upper_mark_eV": -3.1}, "Al 3p": {"electrons_per_atom": 2.3, "centre_eV": -4.42, "lower_mark_eV": -8.3, "upper_mark_eV": -0.8}}, "states_at_the_fermi_level_per_eV_per_atom": 0.26, "mean_states_per_eV_per_atom_in_ranges_from_the_fermi_level": {"−1.5 to 0 eV": 0.33, "−0.3 to 0 eV": 0.28, "0 to 0.3 eV": 0.25, "0 to 1.5 eV": 0.2}, "shares_at_the_fermi_level_percent": {"Al 3p": 51, "Pd 4d": 25, "Cu 3d": 3, "the rest": 21}, "states_at_the_fermi_level_per_eV_per_atom_of_its_element": {"Pd 4d": 0.18, "Cu 3d": 0.062, "Al 3p": 0.27}}, "ground_state": {"method": "r²SCAN", "program": "our DFT code", "energy_above_hull_meV_per_atom": 27, "magnetic_order": "none"}, "notes_on_the_results": {"notes": ["Within 1.5 eV of the Fermi level the density of states, per eV and atom and averaged over about 0.1 eV, is highest (0.40) at −1.05 eV. Within 1.5 eV of the Fermi level it is lowest (0.16) at the upper end of that range.", "The remaining notes are on the crystal's structure and ground state.", "Another structure of this formula, one built by analogy with a form of Pd₃PtAl₄, in space group R3, lies 27 meV per atom below the crystal."]}, "run_times": {"this_property": ["Our DFT code, r²SCAN single point with density of states (8 atoms, 432 k-points, 2,904-point k-mesh for the density of states): 10 s on 16 vCPUs (AMD EPYC)."]}}